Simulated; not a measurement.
{"step": "BBr* + H* → HBr* + B*", "face": "Mo(110)", "about": "Part of a network of reactions for the thermal atomic layer deposition of Mo on itself. The slab was cut from the crystal at rev-vdW-DF2's lattice (a = 3.149 Å), and is 6.7 Å thick, with its lowest 50% of atoms held. In rev-vdW-DF2's tests of this slab with Cl, CO and an adatom, a finer k-mesh than the energies' moved an energy of adsorption by up to 0.03 eV (1.5%), a wider cell (where the site was the same) by 0.02 eV (0.8%), and more held layers by 0.02 eV (0.9%), where the percentages are of those energies' mean size. ", "method": "Plane-wave PAW DFT in our DFT code. rev-vdW-DF2 made the structures and vibrations, from starts that learned potentials proposed, and r²SCAN+rVV10, optB88-vdW and RPBE are single points on those structures. optB88-vdW is close kin to rev-vdW-DF2, so their agreement shows little, and RPBE has no dispersion, so it binds large fragments too weakly. A star marks what is adsorbed. Each fragment is alone in its cell on a clean face, where a film that grows is crowded and rough. Energies are electronic, with no zero-point energy unless they say so. The slab is Mo64, with its lowest 32 atoms held, in a cell of 1.12 nm² by 22.5 Å, with a dipole correction. Its k-mesh is 2×2 shifted for structures and 3×3 for energies, which are extrapolated from a Gaussian smearing of 0.2 eV. Each energy had a search for lower electronic states. rev-vdW-DF2's also tested for a magnet, and the other methods have spin only where it found one. Reactants and products are each at their lowest found, and apart, from runs that aren't among those timed here.", "search": "The learned potential PET-MAD began 36 scans and 80 guesses with the bonds half made, and refined the lowest.", "known_errors": ["Against 9 binding energies of H, O and small molecules on Ru, Rh and Ir, derived from measurements, the mean absolute error was 0.33 eV (29% of the mean size) in rev-vdW-DF2, 0.49 (43%) in r²SCAN+rVV10, 0.33 (29%) in optB88-vdW and 0.29 (25%) in RPBE. In rev-vdW-DF2, all of them were too strong. RPBE's error is mostly that of NH₃ and two alkanes, which it binds too weakly or not at all. In rev-vdW-DF2, 7 differences between them of over 0.2 eV (0.61 on average) were 25% off, and 100% had the right sign. So rev-vdW-DF2 missed our pass mark (0.2 eV and 25%, with differences under 50% off and 85% right in sign). Trends between faces are barely tested. No measured case had a halogen, a precursor or a large ligand, or was on Mo or a compound.", "A random 162 steps were searched again on PET-MAD alone, about three times as hard and from another seed. In rev-vdW-DF2 its top was over 0.1 eV lower (about 14% of a typical barrier) in 24, and that much higher in 11. Only 10 of the lower ones were converged saddles that lead to the products, and those were at most 0.5 eV lower.", "As a test of the program alone, VASP made r²SCAN+rVV10 single points on the same structures for 1099 steps of smaller fragments without spin. Its barriers differed from our DFT code's by a mean 0.004 eV (0.6% of their mean size), and by at most 0.03."], "outcome": "Its barrier is unknown, which doesn't show that the step is slow. The search with the potential found no path from these reactants to these products.", "reaction_energy_eV": {"rev-vdW-DF2": 1.67, "r²SCAN+rVV10": 1.76, "optB88-vdW": 1.68, "RPBE": 1.74, "range": "0.09 eV, 5% of their mean size (0.09 eV without RPBE)", "signs": "agree"}, "run_times": ["a search for a fragment's poses with the learned potential PET-MAD (66 atoms): 79 s on 16 vCPUs (AMD EPYC).", "a search for a step's saddles with the learned potential PET-MAD (67 atoms): 1,400 s on 16 vCPUs (Intel Xeon)."]}